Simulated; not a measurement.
{"material": "amorphous B₀.₉Y₀.₁O₁.₅ on GaN", "family": "amorphous insulators on GaN and silicon carbide", "design": {"channel": "GaN", "host": "B", "guest": "Y", "share": 0.1, "nitrogen": 0}, "what": "one cell of amorphous B₀.₉Y₀.₁O₁.₅", "formula": "Y5B45O75", "method": "Quenched from the melt with the learned potential PET-MAD, which also gave the vibrations, and relaxed with its cell in r²SCAN (our DFT code). The gap with vibrations is from one snapshot, so its difference from the gap at rest is noisy. A gap is at Γ. It passes over one filled level for every 20 anions, and up to as many empty ones that are spread over fewer than ten atoms. The optical permittivity is from r²SCAN in VASP.", "check_against_measurements": {"summary": "Barriers for holes were compared with 18 photoemission values from three groups, mostly of simple oxides on GaN. A change of insulator within one group's values was 0.63 eV off, against 1.03 eV for predicting no change, but among the metal oxides alone it was hardly better than predicting no change. Barriers for electrons failed the same check (1.6 eV off, no better than no change), and oxynitrides, the interface's own dipole and the other properties are unchecked.", "properties": {"barrier for holes": {"bar": "missed, with an error in a change of 0.63 eV, where 0.5 was allowed and predicting no change gives 1.03", "least_change_taken_as_resolved": "0.65 eV"}}, "failed": {"barrier for electrons": "an error in a change of 1.63 eV, against a bar of 0.50 and 1.60 for predicting no change"}}, "known_limit": "Against 12 measured cases on GaN and SiC, ten of this method's conduction edges were within about 0.8 eV, as often high as low. MgO's was about 3 eV too low, and that of an oxide of Al and Ti 1.5 eV too high. So a change in the barrier for electrons between insulators was no better than predicting none.", "caveats": ["By our own rule, a cell is partly crystallised if its cations' strongest Bragg peak is over half a perfect crystal's. Glassy ones have 0.15 to 0.4 of it, and some lie between.", "The hybrid's gaps of these glasses can miss those of real films by about 2 eV either way. Silica's is 9.9 eV against a measured 8.9 (Afanas'ev and Stesmans, 2000), and MgO's barriers on GaN are 2.3 eV for holes and 0.1 for electrons, against a measured 1.2 and 2.8 (Supardan and colleagues, 2019)."], "quench_ps": 13.8, "partly_crystallised": false, "density_g_cm3": 1.856, "optical_permittivity_zz": 2.113, "gap_ev": {"r2scan": 5.873, "hse06": 6.985, "dielectric_dependent_pbe0": 9.319, "dielectric_dependent_pbe0_with_vibrations": 8.923}, "cations": {"B": {"anions_around": 2.978, "median_bond_angstrom": 1.365}, "Y": {"anions_around": 6.4, "median_bond_angstrom": 2.341}}, "largest_force_left_ev_angstrom": 0.046, "structure_from_learned_potential": {"lattice_angstrom": [[12.564, 0.0, 0.0], [0.0, 12.564, 0.0], [0.0, 0.0, 12.564]], "sites_fractional": [["O", 0.7667, 0.5328, 0.3617], ["O", 0.577, 0.552, 0.7857], ["Y", 0.9912, 0.4522, 0.945], ["O", 0.826, 0.467, 0.9064], ["B", 0.304, 0.4454, 0.2646], ["O", 0.187, 0.5154, 0.5117], ["O", 0.0378, 0.0245, 0.5496], ["B", 0.3208, 0.4195, 0.9628], ["B", 0.2527, 0.531, 0.4276], ["O", 0.6667, 0.0229, 0.4088], ["O", 0.1521, 0.158, 0.6145], ["O", 0.1865, 0.3378, 0.5714], ["B", 0.5795, 0.4922, 0.6957], ["B", 0.0066, 0.6784, 0.4752], ["O", 0.0883, 0.368, 0.835], ["B", 0.4848, 0.2993, 0.028], ["O", 0.7773, 0.8036, 0.6404], ["Y", 0.9976, 0.9262, 0.0957], ["O", 0.8434, 0.4491, 0.5683], ["B", 0.5911, 0.2811, 0.7242], ["O", 0.2237, 0.2743, 0.7438], ["O", 0.5835, 0.8685, 0.1138], ["O", 0.2709, 0.4062, 0.8689], ["B", 0.6436, 0.27, 0.9109], ["O", 0.481, 0.7757, 0.8087], ["O", 0.8703, 0.0196, 0.1536], ["B", 0.4409, 0.7067, 0.7262], ["O", 0.4404, 0.1535, 0.3685], ["O", 0.445, 0.1011, 0.5504], ["O", 0.659, 0.2531, 0.8047], ["O", 0.5788, 0.3835, 0.693], ["B", 0.69, 0.0077, 0.3027], ["B", 0.5733, 0.8316, 0.8234], ["O", 0.4982, 0.5919, 0.9522], ["O", 0.8858, 0.3746, 0.1025], ["O", 0.3682, 0.3764, 0.2113], ["B", 0.2075, 0.4974, 0.0995], ["B", 0.9346, 0.1614, 0.9168], ["O", 0.7544, 0.7883, 0.1377], ["O", 0.183, 0.7238, 0.9404], ["B", 0.5712, 0.5399, 0.8964], ["O", 0.339, 0.8431, 0.3086], ["B", 0.5643, 0.649, 0.5751], ["Y", 0.357, 0.676, 0.9261], ["O", 0.5822, 0.5427, 0.5995], ["O", 0.7789, 0.3745, 0.2594], ["B", 0.1713, 0.6829, 0.3519], ["O", 0.5386, 0.2008, 0.6746], ["B", 0.1841, 0.2569, 0.6454], ["O", 0.3368, 0.967, 0.1057], ["B", 0.8765, 0.1927, 0.5943], ["O", 0.4927, 0.7093, 0.6309], ["B", 0.7364, 0.4226, 0.9351], ["B", 0.7938, 0.3594, 0.5326], ["O", 0.3946, 0.3488, 0.9961], ["O", 0.9415, 0.7872, 0.1791], ["O", 0.304, 0.4512, 0.3742], ["O", 0.9673, 0.062, 0.9469], ["O", 0.9376, 0.5944, 0.5074], ["O", 0.0295, 0.4395, 0.5793], ["O", 0.1097, 0.4814, 0.0674], ["B", 0.8848, 0.0877, 0.7506], ["B", 0.9413, 0.4938, 0.5519], ["O", 0.9372, 0.2464, 0.9842], ["O", 0.3814, 0.9817, 0.4237], ["O", 0.15, 0.9917, 0.1297], ["B", 0.6759, 0.8552, 0.17], ["B", 0.8435, 0.7619, 0.1979], ["O", 0.6832, 0.9054, 0.2658], ["O", 0.7283, 0.3133, 0.966], ["O", 0.5458, 0.25, 0.9525], ["B", 0.8042, 0.0992, 0.1732], ["Y", 0.7824, 0.7195, 0.4799], ["O", 0.8505, 0.0961, 0.648], ["B", 0.4213, 0.0791, 0.447], ["B", 0.1359, 0.43, 0.5545], ["B", 0.9556, 0.9684, 0.8835], ["O", 0.0242, 0.6164, 0.8837], ["O", 0.3118, 0.7794, 0.1333], ["O", 0.5142, 0.2902, 0.1325], ["O", 0.5271, 0.2633, 0.4963], ["Y", 0.9208, 0.9139, 0.5923], ["O", 0.2699, 0.0166, 0.2746], ["O", 0.2328, 0.504, 0.2077], ["B", 0.2777, 0.7884, 0.2374], ["B", 0.7572, 0.4224, 0.3544], ["O", 0.7976, 0.2644, 0.5855], ["B", 0.362, 0.8657, 0.0866], ["B", 0.1907, 0.3504, 0.8168], ["O", 0.9805, 0.8781, 0.9259], ["O", 0.639, 0.4717, 0.9467], ["O", 0.9767, 0.2046, 0.5584], ["B", 0.4645, 0.3275, 0.2212], ["O", 0.1815, 0.7472, 0.2654], ["O", 0.295, 0.5089, 0.0259], ["O", 0.9144, 0.9855, 0.7796], ["O", 0.434, 0.8369, 0.0074], ["O", 0.2604, 0.633, 0.3888], ["O", 0.6611, 0.9428, 0.5785], ["O", 0.718, 0.0919, 0.2417], ["O", 0.9768, 0.7716, 0.5156], ["B", 0.5032, 0.19, 0.574], ["B", 0.8335, 0.4268, 0.1816], ["B", 0.1014, 0.6731, 0.9117], ["O", 0.6348, 0.8698, 0.7459], ["B", 0.3305, 0.9493, 0.3347], ["O", 0.8967, 0.1735, 0.8148], ["O", 0.8168, 0.6945, 0.2897], ["O", 0.5144, 0.3188, 0.3175], ["O", 0.6047, 0.8546, 0.9265], ["O", 0.6222, 0.6931, 0.4964], ["O", 0.8411, 0.5365, 0.1856], ["O", 0.7386, 0.3603, 0.4396], ["B", 0.4944, 0.2457, 0.3941], ["B", 0.2465, 0.9945, 0.1692], ["O", 0.0734, 0.6607, 0.3935], ["O", 0.8025, 0.9002, 0.4589], ["B", 0.7097, 0.9539, 0.4813], ["B", 0.8077, 0.5873, 0.2754], ["B", 0.058, 0.1257, 0.5709], ["B", 0.69, 0.867, 0.6535], ["B", 0.5445, 0.852, 0.0148], ["B", 0.8713, 0.2678, 0.071], ["O", 0.8162, 0.2, 0.1299], ["O", 0.3542, 0.6549, 0.7566]]}, "structure_after_r2scan": {"lattice_angstrom": [[11.868, -0.124, 0.415], [-0.124, 12.372, -0.371], [0.415, -0.371, 13.009]], "sites_fractional": [["O", 0.7889, 0.5341, 0.3581], ["O", 0.5804, 0.5483, 0.8103], ["Y", 0.0032, 0.456, 0.9476], ["O", 0.8369, 0.4621, 0.899], ["B", 0.2974, 0.4214, 0.2664], ["O", 0.2042, 0.5411, 0.5202], ["O", 0.0513, 0.0421, 0.5482], ["B", 0.3445, 0.4233, 0.9821], ["B", 0.2551, 0.5378, 0.4237], ["O", 0.6614, 0.0216, 0.4043], ["O", 0.1652, 0.187, 0.6136], ["O", 0.2149, 0.3731, 0.5953], ["B", 0.5872, 0.4703, 0.7317], ["B", 0.0066, 0.6634, 0.4628], ["O", 0.1346, 0.3765, 0.8593], ["B", 0.5022, 0.3182, 0.0498], ["O", 0.7748, 0.8124, 0.6221], ["Y", 0.9888, 0.9094, 0.0573], ["O", 0.8491, 0.4438, 0.5984], ["B", 0.5895, 0.254, 0.7374], ["O", 0.2649, 0.2861, 0.7402], ["O", 0.5939, 0.8982, 0.0897], ["O", 0.3321, 0.3712, 0.8896], ["B", 0.6328, 0.2508, 0.9066], ["O", 0.4706, 0.7624, 0.8154], ["O", 0.8451, 0.0009, 0.1145], ["B", 0.4278, 0.6764, 0.748], ["O", 0.4319, 0.1714, 0.3702], ["O", 0.4193, 0.121, 0.5436], ["O", 0.6314, 0.1951, 0.8118], ["O", 0.5953, 0.3643, 0.7533], ["B", 0.6867, 0.0093, 0.2991], ["B", 0.5628, 0.8309, 0.8126], ["O", 0.5032, 0.6085, 0.9746], ["O", 0.8875, 0.366, 0.0874], ["O", 0.3675, 0.3407, 0.2301], ["B", 0.1941, 0.4916, 0.1079], ["B", 0.9416, 0.1488, 0.8996], ["O", 0.7373, 0.7787, 0.1295], ["O", 0.1665, 0.7623, 0.9636], ["B", 0.5763, 0.5448, 0.9182], ["O", 0.2778, 0.8753, 0.3051], ["B", 0.5652, 0.6041, 0.6022], ["Y", 0.3503, 0.6811, 0.9507], ["O", 0.5898, 0.5018, 0.6329], ["O", 0.835, 0.3679, 0.2669], ["B", 0.1686, 0.6625, 0.3333], ["O", 0.5403, 0.1978, 0.6605], ["B", 0.2101, 0.2823, 0.6519], ["O", 0.3245, 0.9888, 0.1094], ["B", 0.8686, 0.1958, 0.5997], ["O", 0.4785, 0.6623, 0.6515], ["B", 0.7394, 0.4175, 0.9282], ["B", 0.8027, 0.3602, 0.5427], ["O", 0.4232, 0.3955, 0.0453], ["O", 0.9346, 0.7793, 0.1542], ["O", 0.2883, 0.4442, 0.372], ["O", 0.9728, 0.0469, 0.9187], ["O", 0.9358, 0.591, 0.5182], ["O", 0.0434, 0.4665, 0.6086], ["O", 0.0865, 0.4936, 0.0922], ["B", 0.8846, 0.0807, 0.7375], ["B", 0.9461, 0.501, 0.575], ["O", 0.9476, 0.2326, 0.9714], ["O", 0.3227, 0.0176, 0.4198], ["O", 0.1244, 0.9991, 0.1219], ["B", 0.6699, 0.8644, 0.1549], ["B", 0.8303, 0.7551, 0.1827], ["O", 0.6662, 0.9092, 0.2539], ["O", 0.7287, 0.3044, 0.9346], ["O", 0.5351, 0.2519, 0.9668], ["B", 0.7968, 0.0903, 0.1556], ["Y", 0.7778, 0.7119, 0.4708], ["O", 0.8429, 0.0948, 0.6439], ["B", 0.39, 0.1037, 0.4445], ["B", 0.1556, 0.459, 0.5753], ["B", 0.9525, 0.9534, 0.8529], ["O", 0.0369, 0.6197, 0.889], ["O", 0.3077, 0.7976, 0.133], ["O", 0.5439, 0.3036, 0.1439], ["O", 0.5383, 0.2702, 0.495], ["Y", 0.9282, 0.9176, 0.5652], ["O", 0.2322, 0.0534, 0.2665], ["O", 0.2338, 0.4752, 0.2038], ["B", 0.2524, 0.8003, 0.2304], ["B", 0.8003, 0.4216, 0.3578], ["O", 0.7828, 0.2619, 0.5862], ["B", 0.3552, 0.8874, 0.0867], ["B", 0.2397, 0.3484, 0.8302], ["O", 0.9675, 0.8599, 0.889], ["O", 0.643, 0.4741, 0.962], ["O", 0.9776, 0.22, 0.5727], ["B", 0.4805, 0.3242, 0.2338], ["O", 0.173, 0.7223, 0.2493], ["O", 0.2754, 0.5106, 0.0212], ["O", 0.9143, 0.976, 0.7548], ["O", 0.4304, 0.8574, 0.0042], ["O", 0.2656, 0.6331, 0.3731], ["O", 0.6427, 0.9352, 0.5624], ["O", 0.7278, 0.0944, 0.2462], ["O", 0.9815, 0.7672, 0.4861], ["B", 0.5001, 0.198, 0.5668], ["B", 0.852, 0.4193, 0.1775], ["B", 0.0976, 0.6955, 0.923], ["O", 0.6108, 0.8679, 0.7256], ["B", 0.2786, 0.9853, 0.3295], ["O", 0.9028, 0.166, 0.8048], ["O", 0.8034, 0.6947, 0.2755], ["O", 0.5335, 0.3283, 0.3248], ["O", 0.6046, 0.8678, 0.9056], ["O", 0.627, 0.6454, 0.5226], ["O", 0.8351, 0.5288, 0.1755], ["O", 0.7826, 0.3648, 0.4416], ["B", 0.5016, 0.2575, 0.3977], ["B", 0.2205, 0.0162, 0.1649], ["O", 0.0673, 0.6243, 0.3774], ["O", 0.8012, 0.898, 0.4434], ["B", 0.7017, 0.951, 0.4694], ["B", 0.8096, 0.5853, 0.2661], ["B", 0.0678, 0.1466, 0.5754], ["B", 0.677, 0.8691, 0.6371], ["B", 0.5478, 0.873, 0.9989], ["B", 0.8773, 0.2562, 0.0583], ["O", 0.8112, 0.1911, 0.1138], ["O", 0.3383, 0.6267, 0.7925]]}, "run_times": ["r²SCAN and HSE06 on the channel's crystal in our DFT code (4 atoms): 11 s on 16 vCPUs (Intel Xeon).", "melt, quench and vibrations of the glass with PET-MAD, 6 runs (125 atoms): 1,963 to 2,619 s each on 4 vCPUs (AMD EPYC).", "r²SCAN relaxation of the glass in our DFT code, 6 runs (125 atoms): 328 to 1,206 s each on 16 vCPUs (Intel Xeon).", "levels of the glass in our DFT code, once with HSE06 and twice with dielectric-dependent PBE0, 6 runs (125 atoms): 418 to 707 s each on 16 vCPUs (Intel Xeon).", "melt and quench of the insulator on the channel with PET-MAD, 10 runs (307 atoms): 665 to 2,679 s each on 16 vCPUs (AMD EPYC, Intel Xeon).", "r²SCAN relaxation of the stack in our DFT code, 10 runs (397 atoms): 357 to 1,214 s each on 16 vCPUs (Intel Xeon)."]}